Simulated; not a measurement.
{"formula": "Mg2Al2Se5", "space_group": "P-3m1", "property": "phonon spectrum", "method": {"name": "harmonic phonons by finite displacements in r²SCAN+rVV10", "program": "The DFT code for the forces and phonopy 4.13 for the interpolation, with our own scripts for the force constants and sums", "known_error": "In our tests of r²SCAN on insulators without moments, the highest optical frequency at Γ, without any longitudinal shift, was typically 1.3% from the measured one (91 crystals) and the entropy at 298 K 1.2% (62), with nine in ten within about 6 and 4%, but one soft polar mode was 30% too low."}, "notes": ["The force constants are from frozen waves at 8 distinct wavevectors, on a superlattice that is at least 15 Å across.", "The LO–TO splitting is from Born charges and ε∞ found by perturbation theory with r²SCAN.", "The sums over the modes are given whether or not the crystal survives to each temperature, and leave out anharmonicity and thermal expansion.", "An instability between the calculated wavevectors could be missed, as could a weak one to a uniform strain.", "The Debye temperature is that of a Debye spectrum with the same mean frequency, and can lie far from the usual one, which rests on the sound waves.", "The dispersion's lines are in the reciprocal axes of the conventional cell, and run from Γ up to the wave that doubles the primitive cell. A point with * is interpolated, which is least sure for the lowest branches, and can make a real mode imaginary. At ζ = 0 the longitudinal modes have their shift for that direction.", "The remaining notes are on the crystal's structure and ground state.", "The gap in r²SCAN+rVV10 is typically 20 to 30% too narrow, by our tests."], "structure": {"cell": {"a": 3.873, "c": 16.034}, "sites": [["Mg", "2d", "1/3", "2/3", 0.099], ["Al", "2d", "1/3", "2/3", 0.67], ["Se", "1a", 0, 0, 0], ["Se", "2d", "1/3", "2/3", 0.3956], ["Se", "2d", "1/3", "2/3", 0.8126]], "relaxed_in": "r²SCAN+rVV10", "starting_structure": "a calculated one from the Materials Project"}, "values": {"has_imaginary_modes": false, "highest_frequency_cm-1": 480, "optical_frequencies_at_gamma_cm-1": [38, 38, 47, 47, 70, 70, 74, 100, 100, 130, 189, 197, 225, 225, 229, 229, 285, 285, 285, 285, 285, 328, 460, 480], "frequencies_at_zone_boundary_cm-1": {"A": [14, 14, 27, 31, 31, 50, 50, 65, 70, 70, 100, 100, 133, 188, 200, 225, 225, 229, 229, 285, 285, 285, 285, 319, 328, 480, 480], "L": [69, 80, 89, 97, 98, 100, 105, 116, 118, 128, 135, 137, 165, 196, 200, 218, 222, 233, 234, 261, 266, 267, 305, 343, 354, 417, 422], "M": [70, 80, 86, 98, 100, 101, 103, 116, 118, 129, 133, 138, 165, 195, 201, 218, 222, 233, 234, 261, 266, 267, 305, 348, 349, 420, 420]}, "dispersion_cm-1": {"(ζ, 0, 0)": {"ζ = 0": [0, 0, 0, 38, 38, 47, 47, 70, 70, 74, 100, 102, 130, 189, 197, 225, 229, 229, 245, 285, 285, 285, 285, 328, 351, 460, 480], "ζ = 1/4": [57, 60, 70, 70, 82, 88, 88, 110, 110, 121, 127, 139, 148, 176, 182, 218, 229, 230, 245, 259, 273, 274, 292, 337, 353, 429, 436], "ζ = 1/2": [70, 80, 86, 98, 100, 101, 103, 116, 118, 129, 133, 138, 165, 195, 201, 218, 222, 233, 234, 261, 266, 267, 305, 348, 349, 420, 420]}, "(ζ, ζ, 0)": {"ζ = 0": [0, 0, 0, 38, 38, 47, 47, 70, 70, 74, 100, 102, 130, 189, 197, 225, 229, 229, 245, 285, 285, 285, 285, 328, 351, 460, 480], "ζ = 1/3*": [97, 97, 100, 100, 106, 126, 126, 126, 128, 153, 153, 153, 154, 184, 184, 212, 212, 244, 255, 255, 269, 270, 279, 330, 330, 407, 407], "ζ = 1/2": [70, 80, 86, 98, 100, 101, 103, 116, 118, 129, 133, 138, 165, 195, 201, 218, 222, 233, 234, 261, 266, 267, 305, 348, 349, 420, 420]}, "(0, 0, ζ)": {"ζ = 0": [0, 0, 0, 38, 38, 47, 47, 70, 70, 74, 100, 100, 130, 189, 199, 225, 225, 229, 229, 285, 285, 285, 285, 319, 328, 480, 480], "ζ = 1/4*": [9, 9, 18, 34, 34, 49, 49, 70, 70, 70, 100, 100, 132, 188, 200, 225, 225, 229, 229, 285, 285, 285, 285, 319, 328, 480, 480], "ζ = 1/2": [14, 14, 27, 31, 31, 50, 50, 65, 70, 70, 100, 100, 133, 188, 200, 225, 225, 229, 229, 285, 285, 285, 285, 319, 328, 480, 480]}}, "density_of_states": {"bin_width_cm-1": 25, "percent_of_modes": [0, 1, 6, 14, 12, 12, 3, 7, 5, 8, 10, 5, 1, 6, 1, 0, 5, 2, 1, 0]}, "mean_frequency_cm-1": 196, "mean_frequency_by_element_cm-1": {"Mg": 221, "Al": 303, "Se": 143}, "debye_temperature_of_the_mean_frequency_K": 376, "widest_gap_cm-1": 50, "branch_groups": [{"branches": 13, "range_cm-1": [0, 165], "kinetic_energy_percent": {"Se": 84}}, {"branches": 2, "range_cm-1": [176, 201], "kinetic_energy_percent": {"Se": 86, "Mg": 11}}, {"branches": 10, "range_cm-1": [210, 357], "kinetic_energy_percent": {"Mg": 47, "Al": 33, "Se": 20}}, {"branches": 2, "range_cm-1": [407, 480], "kinetic_energy_percent": {"Al": 82, "Se": 17}}], "zero_point_energy_meV_per_atom": 36.5, "vibrational_free_energy_meV_per_atom": {"50 K": 36, "100 K": 32, "200 K": 15, "298 K": -12, "600 K": -139, "1000 K": -366}, "vibrational_entropy_J_per_K_mol_atoms": {"50 K": 3.2, "100 K": 10.3, "200 K": 22.6, "298 K": 31.3, "600 K": 47.9, "1000 K": 60.4}, "isochoric_heat_capacity_J_per_K_mol_atoms": {"50 K": 6.6, "100 K": 14.2, "200 K": 20.7, "298 K": 22.8, "600 K": 24.4, "1000 K": 24.7}, "isochoric_specific_heat_at_298_K_J_per_g_K": 0.413, "mean_on_site_force_constant_N_per_m": {"Mg": 76, "Al": 165, "Se": 121}, "rms_displacement_along_one_axis_at_298_K_Å": {"Mg": 0.113, "Al": 0.099, "Se": 0.098}, "rms_displacement_along_one_axis_at_0_K_Å": {"Mg": 0.061, "Al": 0.053, "Se": 0.043}, "rms_displacement_by_axis_at_298_K_Å": {"Mg": {"c": 0.118, "perpendicular to c": 0.111}, "Al": {"c": 0.101, "perpendicular to c": 0.098}, "Se": {"c": 0.099, "perpendicular to c": 0.098}}}, "ground_state": {"method": "r²SCAN+rVV10", "program": "dft", "energy_above_hull_meV_per_atom": 17, "magnetic_order": "none"}, "notes_on_the_results": {"notes": ["The optical frequencies at Γ are without the shift of the longitudinal modes, which takes none above the highest.", "The zone's boundary is listed only where a wave doubles the cell. The softest mode there has 80% of its kinetic energy on Se and 12% on Mg, and moves the atoms mostly perpendicular to c."]}, "run_times": {"this_property": ["r²SCAN+rVV10 single point (9 atoms, 128 k-points): 12 s on 4 vCPUs (AMD EPYC).", "r²SCAN+rVV10 single point, 15 runs: from 12 s (9 atoms, 128 k-points) to 26 s (18 atoms, 64 k-points) on 16 vCPUs (AMD EPYC), summing to 4.4 min.", "r²SCAN+rVV10 single point, 52 runs: from 9 s (18 atoms, 64 k-points) to 49 s (36 atoms, 32 k-points) on 16 vCPUs (AMD EPYC), summing to 24 min.", "r²SCAN DFPT permittivity and Born charges with their ground state (9 atoms, 98 k-points, 300-point k-mesh for the density and further k-points of its own for the field's response): 29 s on 16 vCPUs (AMD EPYC).", "phonopy, phonon spectrum and thermal properties from given force constants (9 atoms): 3 s on 4 vCPUs (AMD EPYC).", "phonopy, phonon density of states from given force constants (9 atoms): 3 s on 4 vCPUs (AMD EPYC).", "phonopy, phonon dispersion from given force constants (9 atoms): 2 s on 4 vCPUs (AMD EPYC).", "Together these used 7.7 vCPU-hours."]}}